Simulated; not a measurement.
{"formula": "BiInO4", "space_group": "Cmmm", "property": "optical response and colour of a metal", "method": {"name": "r²SCAN", "program": "dft", "known_error": "In our tests on 21 metals, its reflectance near 633 nm missed the measured one by 4 percentage points in the median, but by 19 to 28 in copper, TiN and AuAl₂, and in an earlier test by 38 in VN."}, "notes": ["The spectrum is that of independent particles, without local fields or spin–orbit coupling. The free electrons' damping isn't calculated, but taken as 0.1 eV. The transitions between bands are smeared by 0.1 eV, and their lifetimes, which would smooth peaks and dips, are left out.", "A reflectance is a flat surface's at normal incidence, and the colour is that of its mirror reflection in daylight. They and ε are means over polarisations. The film is free-standing and has that mean ε, and the sunlight is AM1.5G. The sphere is far smaller than the wavelength, and a value for a range is a mean over photon energy."], "caution": "Some of these results are doubtful; see the notes after them.", "values": {"unscreened_plasma_energy_of_free_electrons_eV": null, "polarisation_of_plasmon_and_onset": "none, as they are those of the mean ε", "lowest_plasmon_eV": null, "interband_onset_eV": 0.75, "reflectance_percent": {"450 nm": 19, "550 nm": 18, "633 nm": 19, "650 nm": 19}, "permittivity_at_633_nm": {"ε1": 5.7, "ε2": 2.2}, "interband_ε2": {"0.5 eV": 0.19, "0.75 eV": 1.0, "1 eV": 1.6, "1.25 eV": 1.7, "1.5 eV": 1.8, "2 eV": 2.2, "3 eV": 2.7, "5 eV": 2.1}, "colour_CIELAB": {"L*": 50, "a*": 1, "b*": 0, "C*": 1}, "sunlight_absorbed_by_an_opaque_piece_percent": 81, "daylight_through_a_10_nm_film_percent": 75, "width_of_hyperbolic_range_eV": 0.0, "absorption_of_a_small_sphere_in_water_um2_per_um3": {"400 to 700 nm": 7.6, "700 to 1350 nm": 2.7}, "mean_interband_ε2_from_800_to_2500_nm": 1.3}, "structure": {"cell": {"a": 6.795, "b": 7.052, "c": 3.347}, "sites": [["Bi", "2a", 0, 0, 0], ["In", "2c", 0.5, 0, 0.5], ["O", "4g", 0.303, 0, 0], ["O", "4j", 0, 0.1907, 0.5]], "relaxed_in": "r²SCAN", "starting_structure": "a calculated one from the Open Quantum Materials Database"}, "ground_state": {"method": "r²SCAN", "program": "dft", "energy_above_hull_meV_per_atom": 27, "magnetic_order": "none"}, "notes_on_the_results": {"notes": ["In this method it is a semimetal, whose few free carriers depend on how the Fermi level is smeared. Their plasma energy comes out about 0.4 eV (0.5 along a, 0.4 along b and 0.4 along c), which is too rough to count as a value, and the plasmon gets none either.", "Up to 8 eV, the mean ε₂ of the transitions between bands has local peaks of 3.3 at 4.0 eV, 3.0 at 5.8 eV and 4.3 at 7.6 eV. It first reaches 1 at 0.75 eV.", "At 633 nm, depending on the polarisation, it reflects 19% along a, 16% along b and 21% along c, a contrast of 5 points.", "Between 0.5 and 5 eV, a small sphere of it in water absorbs with its most prominent peak at 4.40 eV, where its cross-section for each volume is 23 μm² per μm³ and ε is 2.6 + 4.3i for the polarisation that absorbs most. The sphere's plasmon needs ε₁ near −3.5 and a small ε₂.", "The remaining notes are on the crystal's structure and ground state.", "The ground state's bands, in r²SCAN, touch or overlap only slightly, and that functional can close a real gap."]}, "run_times": {"this_property": ["r²SCAN single point with independent-particle optics (6 atoms, 792 k-points, 26 empty bands): 6.3 min on 4 vCPUs (AMD EPYC)."]}}